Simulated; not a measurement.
{"property": "core-level binding energies and their shifts (XPS)", "surface": "bare cubic TaN(100), distorted", "species": "F (fluorine atom), adsorbed whole. It is bonded to 1 Ta of the surface.", "structure_from": "r²SCAN+rVV10 in our DFT code relaxed it, after a search with a learned potential. It's the lowest structure found in which the adsorbate stays whole, and its reactions, which may lead lower, weren't searched for. In that functional it lies at -5.93 eV from the clean slab and the free adsorbate.", "series": ["Core levels after adsorption of single atoms on bare cubic TaN(100), distorted, changing the element", "Core levels after adsorption of the radicals CH3, NH2, OH and F on bare cubic TaN(100), distorted, changing the element", "Core levels after adsorption of F on the bare (100) faces of cubic nitrides and carbides, changing the compound"], "slab": "The slab was cut from the bulk crystal, with 3 atomic layers. The lowest is held at the bulk's places. The best arrangements from annealing with the learned potential PET-MAD-S were at most 0.01 eV lower in DFT. Here its cell has 48 Ta, 48 N and F in all, on 1.54 nm², which makes 0.65 of the added species per nm². Real cubic TaN has vacancies. This perfect, thin slab distorts, which lifts one top N in four and lowers the energy by about 0.17 eV for each top Ta. That pattern is this cell's, not a measured one, and an adsorbate can change it. The clean face is metastable, as a rearranged form of a slab of 64 atoms lies about 0.9 eV lower in r²SCAN+rVV10.", "definition": "A binding energy is the energy that takes one electron out of that atom's core shell, with the other electrons relaxed and the nuclei held, as in the main line of an X-ray photoelectron spectrum (XPS). It counts from the Fermi level. For a shift from a gas, the clean face's work function is added. A shift is this line less the other, so that a positive one is a higher binding energy. Its initial-state part is the change in the depth of the shell's Kohn–Sham level without a hole, and its final-state part is the rest, which is negative where the hole is better screened. Satellites, multiplets and vibrations are left out.", "method": "Plane-wave PAW DFT in VASP 6.6.1, in r²SCAN, RPBE and PBEsol, all on that one structure, with a cutoff of 450 eV, real-space projectors, Gaussian smearing of 0.15 eV, a Γ-centred 3×3 mesh, and the Coulomb kernel cut off across the vacuum. The PAW files are Ta_pv, N_GW and F. Each energy is the difference of two self-consistent total energies, with and without the hole (ΔSCF). The hole is spherical and has no spin, and the rest of the core is frozen. The runs have no spin. The electron goes to the Fermi level. Our own classical correction, for a charge and its mirror image with the calculated dipole, takes out the repulsion of the hole's periodic images. Charges are Bader's, from critic2, and count the hole's own. They're only a rough guide to a shift, since a hole makes its atom's basin swell, and the border between two atoms of one element moves easily. So a species' gain of Bader electrons overstates what the hole draws from the slab, most of all where its atom is bonded to the surface. A bond here is a distance within about 0.4 Å of the sum of two covalent radii.", "scale": "The calculation gives only differences, so each functional is made to match one measured line of each element, which no shift depends on: F 1s at 694.31 eV in HF gas (as given by Beach, 1985); Ta 4f7/2 at 21.6 eV from the Fermi level in tantalum (as given by the X-Ray Data Booklet); N 1s at 405.52 eV in NH3 gas (as given by Jana and Herbert, 2023).", "known_errors": "Our lab check was on faces of metals, clean and with atoms or small molecules. r²SCAN missed 19 measured shifts of the substrate's own top atoms by 0.07 eV on average, or 20% of their mean size (RPBE by 0.06 eV and PBEsol by 0.06 eV), and by 0.1 at most, and had the right sign in 15 of the 15 of 0.2 eV or more. It missed 34 binding energies by 0.20 eV on average, or 0.05% (RPBE by 0.26 eV and PBEsol by 0.27 eV), and by 0.7 at most. In a change of those from one species or surface to another it missed by 0.29 eV, or 23% of the changes' mean size. That met our own marks. It had no case like this one, with such a species on this sort of substrate, so these values' errors may be larger. The scale of Ta is set in a metallic crystal, and carries over to other materials less well. On such scales r²SCAN's binding energies of gases were off from measurements by -0.1 to +0.1 eV for Sn, -1.2 to -0.3 eV for Ti, -1.1 to -0.3 eV for Cr, +0.3 to +0.4 eV for Fe and +0.2 to +0.9 eV for Co (at most 0.3%), and no other element was tested. A distance between such a line and another element's has that error too, and shifts between like compounds should be surer. On the molecules by which we chose the PAW files, r²SCAN's shifts differed on average from those of all-electron PySCF, whose whole core relaxes, by 0.03 eV for F (3%; 8 molecules; 0.01 eV in the final-state part alone), 0.19 eV for Ta (6%; 3 molecules; 0.07 eV in the final-state part alone) and 0.04 eV for N (1%; 8 molecules; 0.02 eV in the final-state part alone). In tests on Al, Cu or Ru, a line moved by 0.02 eV on average and 0.07 at most with the holes twice as far apart, at the same coverage (6 holes, in PBEsol); by 0.01 eV on average and 0.02 at most with a finer k-mesh (6 holes, in PBEsol); by 0.04 eV on average and 0.14 at most with a cutoff of 600 eV and exact projectors (6 holes, in r²SCAN). At the top of a tall species the holes' distance moved one by 0.11 eV. No thicker slab of a metal was tested. No shift of a surface species from a free molecule was checked against measurements, and such a one also has the error of the face's vacuum level. The lines are for this coverage, and include the field of the species in the other cells. In three PBEsol tests outside metals, a quarter of the coverage moved a line by 0.14 to 0.37 eV, or 14 to 27% of the species' change to the vacuum level. A line also depends on its structure: bonds 0.02 Å shorter moved one molecule's Hf 4f by 0.22 eV.", "substrate": {"about": "Its own lines are of a hole in a supercell of 128 atoms of the bulk crystal, at the slab's calculated lattice. The scales' crystals have lattices of their own, so even a pure metal's line can differ a little from the one that sets its scale.", "doubt": "Ta's levels in the clean slab's middle lie 0.8 eV higher than the bulk's, from the Fermi level in r²SCAN. So the slab is probably too thin, or too distorted, and its lines and shifts may be off by as much.", "binding_energy_eV": {"Ta 4f7/2": {"r²SCAN": 24.02, "RPBE": 23.92, "PBEsol": 23.89}, "N 1s": {"r²SCAN": 398.42, "RPBE": 398.45, "PBEsol": 398.64}}, "clean_face's_work_function_eV": {"r²SCAN": 3.28, "RPBE": 3.18, "PBEsol": 3.49}, "work_function_with_the_species_in_r²SCAN_eV": 3.55}, "lines": [{"line": "F 1s", "atom": "F1", "which_is": "F, bonded to Ta of the surface", "atoms_like_it_with_itself": 1, "bond_lengths_ang": {"surface Ta": [1.91]}, "height_over_the_clean_face's_outermost_heavy_atom_ang": 1.4, "binding_energy_eV": {"r²SCAN": 684.34, "RPBE": 684.3, "PBEsol": 684.31}, "shifts": [{"from": "free HF's F bonded to H", "eV": {"r²SCAN": -6.69, "RPBE": -6.83, "PBEsol": -6.52}, "initial-state_part_in_r²SCAN_eV": -1.74, "final-state_part_in_r²SCAN_eV": -4.95}], "in_r²SCAN": {"bader_charge_without_and_with_the_hole_e": [-0.7, -0.01], "species'_gain_of_bader_electrons_with_the_hole": 0.31, "correction_for_the_hole's_images_already_included_eV": -0.01}}, {"line": "Ta 4f7/2", "atom": "Ta2", "which_is": "surface Ta bonded to 5 N, and to F of the species", "atoms_like_it_with_itself": 1, "bond_lengths_ang": {"N": [2.19, 2.21, 2.22, 2.29, 2.34], "species F": [1.91]}, "height_over_the_clean_face's_outermost_heavy_atom_ang": -0.5, "binding_energy_eV": {"r²SCAN": 24.34, "RPBE": 24.15, "PBEsol": 24.1}, "shifts": [{"from": "the substrate's own line", "eV": {"r²SCAN": 0.31, "RPBE": 0.23, "PBEsol": 0.21}, "initial-state_part_in_r²SCAN_eV": 0.12, "final-state_part_in_r²SCAN_eV": 0.19}], "in_r²SCAN": {"bader_charge_without_and_with_the_hole_e": [2.16, 1.67], "correction_for_the_hole's_images_already_included_eV": 0.0}}], "agreement_of_the_functionals": {"shifts_whose_sign_they_agree_on": 2, "shifts_whose_sign_they_disagree_on": 0, "their_mean_span": "0.21 eV, or 6% of the shifts' mean size"}, "clean_face's_top_atoms'_binding_energies_in_r²SCAN_eV": ["Ta bonded to 5 N, 0.7 Å deep: 23.85"], "structure": {"about": "In Å, with z along the outward normal. The atoms with lines are numbered, and the rest of the species and the slab's nearest atoms follow.", "cell_ang": [[12.409, 0.0, 0.0], [0.0, 12.409, 0.0], [0.0, 0.0, 17.0]], "atoms": ["F1 0.00 0.00 0.00", "Ta2 0.17 0.03 -1.90", "N 1.75 1.53 -1.63", "N 1.62 -1.64 -1.82", "N -1.49 1.51 -2.01", "N 0.09 -0.22 -4.18", "N -1.48 -1.62 -2.00", "Ta 0.18 2.93 -2.11", "Ta 1.51 1.48 -4.05", "Ta 3.09 -0.06 -2.12", "Ta -1.31 1.49 -4.22", "Ta 1.79 -1.60 -4.12", "Ta -3.14 -0.17 -2.10", "Ta -1.60 -1.59 -4.22", "Ta 0.22 -3.29 -2.09"]}, "run_times": ["the ground state of a slab in VASP, in PBEsol and then RPBE and then r²SCAN (97 atoms): 1,881 s on 16 vCPUs (AMD EPYC).", "a core hole of a slab in VASP, in PBEsol and then RPBE and then r²SCAN, 2 runs (97 atoms): 1,570 to 2,035 s each on 16 vCPUs (AMD EPYC)."]}